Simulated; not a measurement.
{"formula": "CaAg9Sn2", "space_group": "R-3m", "property": "relaxed structure and formation energy", "method": {"name": "r²SCAN", "program": "dft", "known_error": "On alloys and other crystals with few anions or none in our tests, it missed measured formation enthalpies by 0.05 eV per atom and volumes by 1.5% on average. Its competing phases and elements may have used any of our builds. Put on one zero, their energies agreed within 0.13 meV per atom in nine of ten, but about one magnetic run in fifty ended in another state."}, "notes": ["A learned potential took the relaxation's first steps, and DFT finished it. No distortion of lower symmetry was looked for, except any that an order of spins or orbitals brings, so the crystal may be unstable against one.", "The values with spin–orbit coupling rest on a further run, with no atom moved. All the others leave it out.", "The hull is built from a list of measured and predicted phases of these elements, in the same method. Most of those were relaxed by a learned potential and then loosely by DFT, which in a few left the potential's cell as it was.", "In our tests the cohesive energies of 22 transition metals missed by 0.4 eV per atom on average, and a compound carries its elements' errors in proportion.", "The states at the Fermi level are averaged over about 0.1 eV.", "A label such as Ag1 counts that element's sites, in the structure's order.", "The formation energy is relative to fcc Ca, fcc Ag and grey Sn.", "Our list of phases has no other structure of this formula, so none was compared.", "r²SCAN puts grey tin, the reference for Sn, about 0.1 eV per atom too far below white tin, the metal (against the real difference in Mehl et al., arXiv:2010.07168). So a metal's formation energy can be about 0.1 eV too high for each Sn atom, as our fit to measured intermetallics also finds, with a wide scatter. That changes its energy above the hull only where elemental Sn is a competing phase."], "structure": {"cell": {"a": 5.587, "c": 27.19}, "sites": [["Ca", "3a", 0, 0, 0], ["Ag", "3b", 0, 0, 0.5], ["Ag", "6c", 0, 0, 0.334], ["Ag", "18h", 0.1646, 0.8354, 0.2486], ["Sn", "6c", 0, 0, 0.1439]], "relaxed_in": "r²SCAN", "before_relaxation": {"source": "a calculated one from the Alexandria database", "space_group": "R-3m", "cell": {"a": 5.648, "c": 27.501}, "sites": [["Ca", "3a", 0, 0, 0], ["Ag", "3b", 0, 0, 0.5], ["Ag", "6c", 0, 0, 0.334], ["Ag", "18h", 0.1647, 0.8353, 0.2485], ["Sn", "6c", 0, 0, 0.1443]]}}, "values": {"formation_energy_eV_per_atom": -0.034, "energy_above_hull_meV_per_atom": 107, "cohesive_energy_eV_per_atom": 2.9, "band_gap_eV": 0.0, "states_at_fermi_level_per_eV_per_atom": 0.34, "unenhanced_sommerfeld_coefficient_mJ_per_K2_per_mol_of_atoms": 0.8, "density_g_per_cm3": 8.46, "volume_Å3_per_atom": 20.42, "magnetic_order": "none", "formation_energy_with_spin_orbit_eV_per_atom": -0.033, "band_gap_with_spin_orbit_eV": 0.0, "states_at_fermi_level_with_spin_orbit_per_eV_per_atom": 0.34, "dimensions_of_bonding": 3, "is_polar": false, "nearest_neighbours_Å": {"Ag–Ag": 2.76, "Ag–Sn": 3.22, "Ca–Ag": 3.23}, "neighbours": {"Ca": "18 Ag (6 at 3.23 and 12 at 3.62 Å) and 2 Sn at 3.91 Å", "Ag1": "6 Ag at 2.76 Å and 6 Sn at 3.28 Å [icosahedron]", "Ag2": "9 Ag (3 at 2.81, 3 at 2.82 and 3 at 3.23 Å) and 3 Ca at 3.23 Å", "Ag3": "7 Ag at 2.76 to 2.83 Å, 3 Sn (2 at 3.22 and 1 at 3.26 Å) and 2 Ca at 3.62 Å [distorted icosahedron]", "Sn": "12 Ag (6 at 3.22, 3 at 3.26 and 3 at 3.28 Å), 3 Sn at 3.46 Å and 1 Ca at 3.91 Å"}, "lowest_mixture_of_other_formulas": [{"formula": "Ag", "share_of_atoms": 0.667}, {"formula": "CaAgSn", "space_group": "P-6m2", "share_of_atoms": 0.25, "formation_energy_eV_per_atom": -0.564, "structure_is_by_analogy": true}, {"formula": "Sn", "share_of_atoms": 0.083}], "energy_above_that_mixture_meV_per_atom": 107}, "notes_on_the_results": {"notes": ["No lower state came from starting with parallel or opposed spins."]}, "run_times": {"relaxation_and_ground_state": ["The learned potential PET-MAD, first guess at the structure, which DFT may not use (12 atoms): 16 s on 4 vCPUs (AMD EPYC).", "r²SCAN single point, 8 runs (12 atoms): from 16 s (200 k-points, light settings) to 44 s (196 k-points, spin-polarised, light settings) on 4 vCPUs (Intel Xeon), summing to 3.6 min.", "r²SCAN single point, 4 runs (24 atoms, spin-polarised, light settings): from 23 s (98 k-points) to 57 s (100 k-points) on 16 vCPUs (Intel Xeon), summing to 2.8 min.", "r²SCAN relaxation, 2 runs (12 atoms): 10 s (392 k-points, 5 steps) and 12 s (196 k-points, 4 steps) on 16 vCPUs.", "r²SCAN single point with band energies (12 atoms, 196 k-points, bands at 98 k-points): 17 s on 16 vCPUs (Intel Xeon).", "r²SCAN single point with density of states (12 atoms, 108 k-points, 864-point k-mesh for the density of states): 13 s on 16 vCPUs (Intel Xeon).", "r²SCAN+SOC single point with density of states (12 atoms, 108 k-points, 864-point k-mesh for the density of states): 43 s on 16 vCPUs (Intel Xeon).", "Together these used 85 vCPU-minutes."]}}